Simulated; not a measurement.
{"formula": "K6HBr3Cl2", "space_group": "C2/m", "property": "band gap", "method": {"name": "HSE06, without phonons or spin–orbit coupling, but for the values that name the coupling", "program": "dft"}, "notes": ["Coordinates of k are in the reciprocal axes of the conventional cell."], "structure": {"cell": {"a": 7.735, "b": 13.389, "c": 7.749, "beta": 109.47}, "sites": [["K", "4i", 0.2441, 0, 0.7672], ["K", "8j", 0.2375, 0.1608, 0.2305], ["H", "2a", 0, 0, 0], ["Br", "2d", 0, 0.5, 0.5], ["Br", "4h", 0, 0.1703, 0.5], ["Cl", "4g", 0, 0.3339, 0]], "relaxed_in": "r²SCAN+rVV10", "starting_structure": "a calculated one from the Alexandria database"}, "values": {"band_gap_eV": 5.03, "gap_type": "indirect", "valence_top_at": "zone-boundary point k = (0, 0, 0.5)", "conduction_bottom_at": "Γ", "least_direct_gap_eV": 5.18, "least_direct_gap_at": "Γ", "band_gap_with_spin_orbit_eV": 5.03}, "ground_state": {"method": "r²SCAN+rVV10", "program": "dft", "energy_above_hull_meV_per_atom": 15, "band_gap_eV": 4.43, "magnetic_order": "none"}, "notes_on_the_results": {"notes": ["Spin–orbit coupling doesn't change the gap in r²SCAN on this structure, and so is taken not to change HSE06's."], "on_the_method": {"known_error": "In our tests on ten ionic halides to which it gave 4 to 6 eV, HSE06 was 1.1 to 2.6 eV narrower than the measured band gap."}}, "run_times": {"this_property": ["HSE06 single point with band energies (12 atoms, 20 k-points, bands at 3 k-points): 10 s on 16 vCPUs (AMD EPYC).", "r²SCAN single point, 2 runs (12 atoms): 10 s (3×3×3 k-mesh) and 36 s (96 k-points) on 4 vCPUs (Intel Xeon).", "r²SCAN single point with band energies (12 atoms, 3×3×3 k-mesh, bands at 81 k-points): 13 s on 16 vCPUs (Intel Xeon).", "r²SCAN single point with band energies (12 atoms, 3×3×3 k-mesh, bands at 27 k-points): 12 s on 4 vCPUs (AMD EPYC).", "r²SCAN+SOC single point with band energies (12 atoms, 3×3×3 k-mesh, with a search for the band edges over many further k-points): 13 s on 16 vCPUs (Intel Xeon).", "Together these used 13 vCPU-minutes.", "Of these, the runs added for a study of the band edges with spin–orbit coupling (methods run: r²SCAN, r²SCAN+SOC) used 11 vCPU-minutes.", "A calculation may also rest on runs that weren't added for it."]}}